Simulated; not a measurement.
{"fragment": "Ti(CH3CH(CH3)O)3(CH3C(CH3)O)", "formula": "TiC12H27O4", "face": "γ-TiAl(110)", "about": "Part of a network of reactions for the thermal atomic layer deposition of TiAl on itself. The slab was cut from the crystal at rev-vdW-DF2's lattice (a = 2.808, c = 4.064 Å), and is 8.4 Å thick, with its lowest 57% of atoms held and Al outermost. Its indices are those of the usual four-atom cell, whose a is √2 times that one. In rev-vdW-DF2 it had the lowest surface energy, by only 1 to 3%, of 8 endings of 5 low-index faces that aren't polar, each in its smallest cell, at chemical potentials midway between those of the film's equilibria with its two neighbouring solids. In rev-vdW-DF2's tests of this slab with Cl, CO and an adatom, a finer k-mesh than the energies' moved an energy of adsorption by up to 0.02 eV (1.3%), a wider cell (where the site was the same) by 0.02 eV (1.4%), and more held layers by 0.09 eV (6.0%), where the percentages are of those energies' mean size. The film is taken to be this form of the crystal, though it may grow in another, or be amorphous. The clean slab has no moment in rev-vdW-DF2, but r²SCAN+rVV10 has a magnetic state that is 5 meV an atom lower, which isn't used.", "method": "Plane-wave PAW DFT. rev-vdW-DF2 made the structures and vibrations, from starts that learned potentials proposed, and r²SCAN+rVV10, optB88-vdW and RPBE are single points on those structures. optB88-vdW is close kin to rev-vdW-DF2, so their agreement shows little, and RPBE has no dispersion, so it binds large fragments too weakly. A star marks what is adsorbed. Each fragment is alone in its cell on a clean face, where a film that grows is crowded and rough. Energies are electronic, with no zero-point energy unless they say so. The slab is Al64Ti48, with its lowest 64 atoms held, in a cell of 1.83 nm² by 27.5 Å, with a dipole correction. Its k-mesh is 2×2 shifted for structures and 2×2 shifted for energies, which are extrapolated from a Gaussian smearing of 0.2 eV. Each energy had a search for lower electronic states. rev-vdW-DF2's also tested for a magnet, and the other methods have spin only where it found one. Free molecules and solids were relaxed in rev-vdW-DF2 too, in cells and meshes of their own, and each method has one cutoff for them and the slab. Atoms count as bonded within 1.22 times the sum of their covalent radii plus 0.1 Å, and hollows of different stacking aren't told apart. Wavenumbers are with the slab held still, so by the reduced mass the stretch of a bond to one of its atoms is too low, by up to about half where that atom is much the lighter.", "search": "The learned potential PET-MAD relaxed 112 starts, which were made by docking it at random sites. It then tried 96 changes to the lowest. Another learned potential relaxed 144 more starts. DFT relaxed 3 of the proposed structures.", "known_errors": ["Against 9 binding energies of H, O and small molecules on Ru, Rh and Ir, derived from measurements, the mean absolute error was 0.33 eV (29% of the mean size) in rev-vdW-DF2, 0.49 (43%) in r²SCAN+rVV10, 0.33 (29%) in optB88-vdW and 0.29 (25%) in RPBE. In rev-vdW-DF2, all of them were too strong. RPBE's error is mostly that of NH₃ and two alkanes, which it binds too weakly or not at all. In rev-vdW-DF2, 7 differences between them of over 0.2 eV (0.61 on average) were 25% off, and 100% had the right sign. So rev-vdW-DF2 missed our pass mark (0.2 eV and 25%, with differences under 50% off and 85% right in sign). Trends between faces are barely tested. No measured case had a halogen, a precursor or a large ligand, or was on Mo or a compound.", "In all 26 whole reactions that were checked against tabulated enthalpies (of metal halides, carbonyls and RuO₄), all four methods put the way from the gaseous precursor to the film too far uphill, by a mean 1.6 to 1.9 eV a molecule (47% to 57% of the mean size). Their spread doesn't show this error, and how it's shared among the steps is unknown.", "A random 75 early fragments were searched again, about three times as hard and from another seed. In rev-vdW-DF2 that found a state over 0.1 eV lower (3% of a mean formation energy) in 6 of them, by at most 0.8 eV. The larger ones among them had had about 50 to 65 starts on PET-MAD, where later ones have 112."], "first_starts_that_became_something_else_on_PET-MAD": {"Ti(CH3CH(CH3)O)3* + CH3C(CH3)O*": 11, "Ti(CH3CH(CH3)O)2(CH3C(CH3)O)* + CH3CH(CH3)O*": 3}, "formation_energy_eV": {"reaction": "Ti(solid) + 12 CH4(g) + 4 H2O(g) → Ti(CH3CH(CH3)O)3(CH3C(CH3)O)* + 14.5 H2(g)", "rev-vdW-DF2": 1.76, "r²SCAN+rVV10": 2.4, "optB88-vdW": 1.03, "RPBE": 7.11, "range": "6.08 eV, 198% of their mean size (1.37 eV without RPBE)", "signs": "agree"}, "in_rev-vdW-DF2": {"bonded": "Ti to 4 Al and 1 Ti; O to 1 Al (×4); C to 1 Al", "bonds_to_the_slab_Å": {"Ti1–Ti(s)": [2.78], "Ti1–Al(s)": [2.79, 2.8, 2.9, 2.93], "O12–Al(s)": [1.89], "O23–Al(s)": [1.87], "O34–Al(s)": [1.89], "C39–Al(s)": [2.13], "O44–Al(s)": [1.88]}, "own_bonds_Å": {"C2–C6": 1.52, "C6–C8": 1.52, "Ti1–O12": 2.04, "C6–O12": 1.45, "C13–C17": 1.52, "C17–C19": 1.52, "Ti1–O23": 2.08, "C17–O23": 1.45, "C24–C28": 1.52, "C28–C30": 1.52, "Ti1–O34": 2.05, "C28–O34": 1.46, "C35–C39": 1.51, "C39–C40": 1.52, "Ti1–O44": 2.03, "C39–O44": 1.5}, "bader_charge_e": -2.55, "bader_charges_e": {"Ti1": 1.4, "C2": 0.01, "C6": 0.47, "C8": 0.02, "O12": -1.3, "C13": 0.01, "C17": 0.48, "C19": 0.01, "O23": -1.32, "C24": 0.02, "C28": 0.47, "C30": 0.01, "O34": -1.3, "C35": 0.02, "C39": -0.15, "C40": 0.02, "O44": -1.29}, "work_function_eV": {"clean": 4.27, "with_it": 3.51}, "d_band_centre_of_the_bonded_atoms_when_clean_eV": 1.13, "largest_move_of_a_slab_atom_Å": 0.24, "poses_and_their_eV_above_it_on_the_structures_mesh": [["Ti to 4 Al and 1 Ti; O to 1 Al (×4); C to 1 Al", 0.0], ["Ti to 4 Al and 1 Ti; O to 1 Al (×4); C to 1 Al", 0.06], ["Ti to 4 Al and 1 Ti; O to 1 Al (×4); C to 1 Al", 0.15]], "structure_Å": "Ti1 0.00 0.00 1.52; C2 -3.94 -1.32 3.06; H3 -4.34 -1.76 2.13; H4 -4.34 -0.30 3.16; H5 -4.30 -1.92 3.91; C6 -2.42 -1.31 3.06; H7 -2.04 -2.34 2.93; C8 -1.89 -0.74 4.37; H9 -2.36 0.22 4.60; H10 -2.11 -1.44 5.20; H11 -0.80 -0.59 4.35; O12 -1.92 -0.54 1.93; C13 2.43 -2.65 3.20; H14 2.83 -3.36 2.46; H15 2.84 -1.66 2.96; H16 2.79 -2.95 4.19; C17 0.91 -2.62 3.19; H18 0.57 -1.99 4.03; C19 0.31 -4.01 3.36; H20 0.66 -4.45 4.30; H21 -0.79 -3.99 3.37; H22 0.63 -4.67 2.53; O23 0.40 -1.99 1.98; C24 1.61 1.14 4.29; H25 0.53 1.29 4.13; H26 1.93 1.84 5.07; H27 1.79 0.11 4.65; C28 2.39 1.40 3.01; H29 2.16 2.43 2.65; C30 3.88 1.26 3.22; H31 4.13 0.25 3.58; H32 4.23 1.99 3.97; H33 4.44 1.44 2.29; O34 1.95 0.49 1.97; C35 -2.47 2.57 2.85; H36 -3.19 3.38 3.05; H37 -2.11 2.20 3.83; H38 -3.01 1.76 2.34; C39 -1.32 3.10 2.02; C40 -0.54 4.15 2.80; H41 -1.18 5.02 3.01; H42 0.33 4.51 2.24; H43 -0.19 3.74 3.77; O44 -0.36 1.99 1.73; Ti(s) 0.15 -0.22 -1.24; Al(s) 0.20 -2.63 0.23; Al(s) -2.22 -0.99 0.13; Al(s) 0.28 2.31 0.00; Al(s) 2.49 0.60 0.16; Al(s) -2.03 3.91 0.18"}, "run_times": ["a search for a fragment's poses with the learned potential PET-MAD (156 atoms): 1,640 s on 16 vCPUs (AMD EPYC).", "relaxations with a learned potential, and not DFT (156 atoms): 37 s on one shared H100.", "rev-vdW-DF2 relaxation of a slab, 4 runs (112 to 156 atoms): 58 to 460 s each on 16 vCPUs (AMD EPYC, Intel Xeon).", "rev-vdW-DF2 single point on a slab, with a search for lower electronic states, 3 runs (112 to 156 atoms): 32 to 1,208 s each on 16 vCPUs (AMD EPYC, Intel Xeon).", "r²SCAN+rVV10 single point on a slab, with a search for lower electronic states, 2 runs (112 to 156 atoms): 96 to 485 s each on 16 vCPUs (AMD EPYC, Intel Xeon).", "optB88-vdW single point on a slab, with a search for lower electronic states, 2 runs (112 to 156 atoms): 53 to 79 s each on 16 vCPUs (AMD EPYC, Intel Xeon).", "RPBE single point on a slab, with a search for lower electronic states, 2 runs (112 to 156 atoms): 35 to 58 s each on 16 vCPUs (AMD EPYC).", "rev-vdW-DF2 force constants of an adsorbate by finite differences in the DFT code, 8 runs (156 atoms): 863 to 5,087 s each on 16 vCPUs (AMD EPYC, Intel Xeon)."]}